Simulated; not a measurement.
{"formula": "La4V5Si4O22", "space_group": "C2/m", "property": "surface energy and work function", "of": {"face": "(0 1 0)", "termination": "half a plane of V2O12, with La4V3Si4O10 at 1.36 Å beneath it as cut"}, "method": {"name": "r²SCAN on a slab", "program": "dft", "known_error": "In our r²SCAN tests on four faces of Fe and Ni, work functions were 0.25 to 1.0 eV too low, and Fe's mean surface energy matched measurement; other magnets' are untested."}, "notes": ["The slab was started in the crystal's magnetic order, and no other was tried at the face.", "The surface stress is rough: in our test on one face of a metal, it went from 0.8 to 1.9 N/m with the mesh and the thickness.", "The moments are sizes, for each element's outermost atoms, however deep those lie. Each is within a sphere whose radius is about 0.4 of its atom's shortest bond, so a change in that bond at the face changes the value by that alone.", "The cut leaves half of one plane on each side, and a face that ends in a whole plane can have very different values.", "The cut breaks 14.9 La–O (2.43 to 3.11 Å) and 9.5 V–O (1.96 to 2.07 Å) bonds per nm², for the two new faces together.", "The slab's atoms weren't shaken in DFT, so any distortion that orders the orbitals at the face may have been missed. In our tests with a U on six faces whose ions have a choice of orbitals, shaking lowered two surface energies, by 12 and 23%.", "The slab is bare and stoichiometric. A learned potential (PET-OMat) chose its cut and starting positions, from which r²SCAN relaxed it, with its middle held. A reconstruction may have been missed, and no other thickness was tried.", "The remaining notes are on the crystal's structure and ground state.", "Without a U, r²SCAN can turn an insulating oxide or halide with moments into a metal.", "r²SCAN can give a metal moments that are too large, or that the real one lacks, and can choose the wrong order."], "caution": "Some of these results are doubtful; see the notes after them.", "structure": {"cell": {"a": 13.492, "b": 5.606, "c": 11.154, "beta": 100.53}, "sites": [["La", "4i", 0.1425, 0, 0.2586], ["La", "4i", 0.4283, 0, 0.2518], ["V", "2a", 0, 0, 0], ["V", "2b", 0, 0.5, 0], ["V", "2c", 0, 0, 0.5], ["V", "4e", 0.25, 0.25, 0], ["Si", "4i", 0.2043, 0, 0.731], ["Si", "4i", 0.3615, 0, 0.543], ["O", "4i", 0.0903, 0, 0.6589], ["O", "4i", 0.1504, 0, 0.0116], ["O", "4i", 0.285, 0, 0.6405], ["O", "4i", 0.3096, 0, 0.4033], ["O", "4i", 0.3542, 0, 0.0172], ["O", "8j", 0.0207, 0.2516, 0.1292], ["O", "8j", 0.0695, 0.2633, 0.4156], ["O", "8j", 0.225, 0.2387, 0.8138]], "relaxed_in": "r²SCAN", "starting_structure": "a calculated one from the Materials Project", "slab": {"atoms": 140, "thickness_A": 11.2, "surface_cell": {"a": 11.15, "b": 13.49, "gamma": 79.5}}}, "values": {"surface_energy_J_per_m2": 1.56, "work_function_eV": 4.09, "tensile_surface_stress_averaged_over_directions_N_per_m": 0.4, "outer_atoms_move_out_from_slab_middle_A": {"O": {"least": -0.44, "greatest": 0.21}, "V": 0.21}, "moment_within_spheres_of_topmost_atoms_μB": {"V": 1.59}, "their_moment_within_spheres_in_the_crystal_μB": {"V": 1.39}}, "ground_state": {"method": "r²SCAN", "program": "dft", "energy_above_hull_meV_per_atom": 0, "magnetic_order": "ferrimagnetic", "kind_of_order_is_decided_in_this_method": false}, "notes_on_the_results": {"notes": ["Relaxing moves O atoms by up to 2.2 Å, so the values are of a face that has rearranged, and may no longer end as it was cut.", "In r²SCAN+U (U = 1 eV on V) the crystal has a gap of 0.37 eV. Here it's relaxed and cut without the U, which our slabs keep only for closed shells, or for magnets with a clear gap. The slab's d or f electrons may still have settled in other orbitals than the crystal's, which isn't checked directly.", "The remaining notes are on the crystal's structure and ground state.", "The magnetic order is undecided, since the lowest states are too close to rank with confidence."]}, "run_times": {"this_property": ["The learned potential PET-OMat, first guess at the structure, which DFT may not use (35 atoms): 14 s on 4 vCPUs (AMD EPYC).", "The learned potential PET-OMat, screening and relaxations of candidate slabs, 5 runs: from 10 s (at most 96 atoms) to 14 min (at most 190 atoms, 8 faces) on 16 vCPUs (AMD EPYC), summing to 34 min.", "r²SCAN relaxation in a fixed cell, 2 runs (spin-polarised, cell with vacuum, 9 steps): 3.8 min (35 atoms, 35 k-points) and 7.1 min (70 atoms, 28 k-points) on 16 vCPUs (AMD EPYC).", "r²SCAN relaxation in a fixed cell (140 atoms, 12 k-points, spin-polarised, cell with vacuum, 9 steps): 8.6 min on 32 vCPUs (AMD EPYC).", "r²SCAN single point, 5 runs (spin-polarised): from 2.9 min (35 atoms, 500 k-points) to 17 min (35 atoms, 600 k-points) on 16 vCPUs (AMD EPYC), summing to 37 min.", "r²SCAN single point (140 atoms, 25 k-points, spin-polarised, cell with vacuum): 9.2 min on 32 vCPUs (AMD EPYC).", "Together these used 31 vCPU-hours.", "These runs were for 3 cuts of its faces together."]}}